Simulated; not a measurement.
{"formula": "Mg4Ag2In5", "space_group": "P2/m", "property": "surface energy and work function", "of": {"face": "(1 0 -1)", "termination": "In, with Mg at 1.14 Å beneath it as cut"}, "method": {"name": "r²SCAN on a slab", "program": "dft", "known_error": "In our r²SCAN tests, work functions were 0.2 eV too low on average and up to 0.7 (37 faces of 16 crystals), and five elements' mean surface energies within 21% of measurement; compounds' are untested."}, "notes": ["The surface stress is rough: in our test on one face of a metal, it went from 0.8 to 1.9 N/m with the mesh and the thickness.", "The cut parts a slightly buckled plane of atoms, and a face that ends in the whole plane can have very different values.", "The cut breaks 30.8 Mg–In (3.10 to 3.21 Å), 5.1 Ag–In (2.88 Å) and 5.1 In–In (3.38 to 3.43 Å) bonds per nm², for the two new faces together.", "The slab is bare and stoichiometric. A learned potential (PET-OMat) chose its cut and starting positions, from which r²SCAN relaxed it. A reconstruction may have been missed, and no other thickness was tried."], "caution": "Some of these results are doubtful; see the notes after them.", "structure": {"cell": {"a": 7.763, "b": 3.23, "c": 9.59, "beta": 92.75}, "sites": [["Mg", "2m", 0.2714, 0, 0.577], ["Mg", "2m", 0.2986, 0, 0.1348], ["Ag", "2n", 0.4179, 0.5, 0.3655], ["In", "1b", 0, 0.5, 0], ["In", "2n", 0.043, 0.5, 0.329], ["In", "2n", 0.352, 0.5, 0.8615]], "relaxed_in": "r²SCAN", "starting_structure": "a calculated one from the Alexandria database", "slab": {"atoms": 22, "thickness_A": 12.3, "surface_cell": {"a": 3.23, "b": 12.05, "gamma": 90.0}}}, "values": {"surface_energy_J_per_m2": 0.65, "work_function_eV": 3.77, "tensile_surface_stress_averaged_over_directions_N_per_m": 0.7, "outer_atoms_move_out_from_slab_middle_A": {"In": -0.18}}, "ground_state": {"method": "r²SCAN", "program": "dft", "energy_above_hull_meV_per_atom": 0, "magnetic_order": "none"}, "notes_on_the_results": {"notes": ["Relaxing forms new In–In bonds of 3.20 Å in place of severed ones.", "It moves In atoms by up to 1.8 Å, so the values are of a face that has rearranged, and may no longer end as it was cut.", "Another cut of this face gives 0.6 J/m²."]}, "run_times": {"this_property": ["The learned potential PET-OMat, first guess at the structure, which DFT may not use (11 atoms): 10 s on 4 vCPUs (Intel Xeon).", "The learned potential PET-OMat, screening and relaxations of candidate slabs, 3 runs (at most 112 atoms): from 43 s (1 face) to 6.0 min (15 faces) on 16 vCPUs, summing to 8.1 min.", "r²SCAN relaxation in a fixed cell, 8 runs (cell with vacuum): from 24 s (22 atoms, 60 k-points, 4 steps) to 1.8 min (44 atoms, 24 k-points, 4 steps) on 16 vCPUs (AMD EPYC), summing to 6.9 min.", "r²SCAN single point, 13 runs: from 18 s (11 atoms, 833 k-points) to 98 s (22 atoms, 119 k-points, cell with vacuum) on 16 vCPUs, summing to 9.4 min.", "Together these used 6.5 vCPU-hours.", "These runs were for 8 cuts of its faces together."]}}